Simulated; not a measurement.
{"formula": "ZnGa2Se4", "space_group": "I-4", "property": "relaxed structure and ground state", "method": {"name": "vdW-DF-cx", "program": "VASP 6.6.1", "in_general": "The crystal is relaxed with density functional theory in VASP, a plane-wave PAW code, using vdW-DF-cx, a nonlocal van der Waals functional, with spin. DFT starts from a learned potential's guess (PET-MAD or PET-OMat) where that lies near the starting structure, and from the starting structure too where the guess goes far. A few collinear magnetic orders are tried wherever a moment survives, and the relaxation keeps the starting symmetry unless such an order lowers it. All this is at 0 K, for perfectly ordered crystals, without zero-point energy, spin–orbit coupling or a Hubbard U. VASP gives the energies, forces and stresses, and our own optimiser moves the atoms and the cell, with the stress corrected for the finite cutoff."}, "structure": {"cell": {"a": 5.517, "c": 10.891}, "sites": [["Zn", "2a", 0, 0, 0], ["Ga", "2b", 0, 0, 0.5], ["Ga", "2c", 0, 0.5, 0.25], ["Se", "8g", 0.2293, 0.266, 0.6353]], "relaxed_in": "vdW-DF-cx", "starting_structure": "a calculated one from the Materials Project", "before_relaxation": {"space_group": "I-4", "cell": {"a": 5.561, "c": 10.953}, "sites": [["Zn", "2a", 0, 0, 0], ["Ga", "2b", 0, 0, 0.5], ["Ga", "2c", 0, 0.5, 0.25], ["Se", "8g", 0.2357, 0.2572, 0.6322]]}}, "values": {"volume_Å3_per_atom": 23.68, "density_g_per_cm3": 5.22, "formation_energy_eV_per_atom": -0.609, "band_gap_eV": 1.4, "least_direct_gap_eV": 1.4, "magnetic_order": "none"}, "notes_on_the_results": {"notes": ["Relaxed ZnGa₂Se₄: space group I-4, 7 atoms in the primitive cell, 23.68 Å³ per atom, 5.22 g/cm³", "Neighbours: Zn has 4 Se at 2.46 Å [ZnSe₄ tetrahedron]. Ga1 has 4 Se at 2.43 Å [GaSe₄ tetrahedron, angles 105 to 112°]. Ga2 has 4 Se at 2.44 Å [GaSe₄ tetrahedron, angles 105 to 118°]. Se has 2 Ga at 2.43 and 2.44 Å and 1 Zn at 2.46 Å. The shortest Zn–Ga distance is 3.88 Å and Ga–Ga 3.88 Å.", "Formation energy: −0.609 eV per atom, from hcp Zn (space group P6_3/mmc), α-Ga (space group Cmce) and trigonal Se (space group P3_121).", "Magnetism: no moments survive from a start with parallel spins.", "Band gap (vdW-DF-cx): 1.40 eV, direct, at Γ."]}, "run_times": {"this_calculation": ["VASP, vdW-DF-cx single point, 2 runs (7 atoms): 23 s (32 k-points, spin-polarised, light settings) and 27 s (128 k-points) on 16 vCPUs (AMD EPYC).", "The learned potential PET-OMat, finite-difference Hessian to precondition DFT's relaxation (7 atoms): 11 s on 4 vCPUs (AMD EPYC).", "VASP, vdW-DF-cx relaxation (7 atoms, 32 k-points, 3 steps): 49 s on 16 vCPUs (AMD EPYC).", "VASP, vdW-DF-cx single point with band energies (7 atoms, 4×4×4 k-mesh, bands at 93 k-points): 48 s on 16 vCPUs (AMD EPYC).", "Together these used 40 vCPU-minutes."]}}